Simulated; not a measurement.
{"formula": "BaCuZn2F8", "space_group": "P-1", "property": "electric field gradients and quadrupole couplings", "method": {"name": "r²SCAN+U (U = 3 eV on Cu)", "program": "dft", "known_error": "In our tests on 74 crystals, none a known magnet or with a U, 83 quadrupole couplings lay typically 10% from the measured ones, but small ones can be far off, and in four salts with nearly degenerate d orbitals Fe's Mössbauer splittings were mostly 1.6 to 3 times too large."}, "notes": ["The gradients are for atoms at rest. Vzz is the tensor's principal value of largest size. A coupling is the size of eQVzz/h, for the isotope's tabulated quadrupole moment Q (Stone, IAEA, INDC(NDS)-0833, 2021). A site's number counts its element's sites in the structure's order.", "The gradients are those of the magnetic state, whose order, uneven filling of the orbitals or slight distortion can give a site a gradient or an asymmetry that the structure's symmetry forbids. Where it makes a site's atoms differ, the largest is given. An NQR line leaves out the hyperfine field of that order, which would split it.", "The remaining notes are on the crystal's structure and ground state.", "In our tests on five chlorides and bromides, the gap in r²SCAN with a U was up to 1.5 eV too narrow. We have tested no fluoride, whose gap may be several eV too narrow.", "r²SCAN+U can choose the wrong magnetic order, or give one to a crystal that really has none."], "caution": "Some of these results are doubtful; see the notes after them.", "structure": {"cell": {"a": 4.571, "b": 5.036, "c": 7.61, "alpha": 85.36, "beta": 91.04, "gamma": 83.92}, "sites": [["Ba", "1a", 0, 0, 0], ["Cu", "1b", 0, 0, 0.5], ["Zn", "2i", 0.4667, 0.4555, 0.687], ["F", "2i", 0.1356, 0.7735, 0.3242], ["F", "2i", 0.1626, 0.7546, 0.7126], ["F", "2i", 0.349, 0.2807, 0.4785], ["F", "2i", 0.4406, 0.2719, 0.9152]], "relaxed_in": "r²SCAN+U (U = 3 eV on Cu)", "starting_structure": "a calculated one from the Alexandria database"}, "values": {"sites": {"Ba": {"Vzz_1e21_V_per_m2": 14.6, "asymmetry": 0.78, "isotope": "137Ba", "quadrupole_coupling_size_MHz": 83.4, "highest_NQR_line_MHz": 45.8}, "Cu": {"Vzz_1e21_V_per_m2": 22.5, "asymmetry": 1.0, "isotope": "63Cu", "quadrupole_coupling_size_MHz": 120, "highest_NQR_line_MHz": 69.0}, "Zn": {"Vzz_1e21_V_per_m2": 6.81, "asymmetry": 0.31, "isotope": "67Zn", "quadrupole_coupling_size_MHz": 20.1, "highest_NQR_line_MHz": 5.91}, "F1": {"Vzz_1e21_V_per_m2": 9.51, "asymmetry": 0.51}, "F2": {"Vzz_1e21_V_per_m2": 7.16, "asymmetry": 0.85}, "F3": {"Vzz_1e21_V_per_m2": -8.68, "asymmetry": 0.11}, "F4": {"Vzz_1e21_V_per_m2": 7.1, "asymmetry": 0.31}}}, "ground_state": {"method": "r²SCAN+U", "program": "dft", "energy_above_hull_meV_per_atom": 99, "magnetic_order": "ferromagnetic", "kind_of_order_is_decided_in_this_method": false}, "notes_on_the_results": {"notes": ["By Löwdin's projections, Cu's d orbitals hold 9.14 electrons, and dxy + dx²−y² − (dxz + dyz)/2 − dz² is +0.69, with z along the axis of Vzz. These counts move charge from anions to cations, so they compare only between sites with like neighbours, and to about 0.03 electron. A positive imbalance makes Vzz more positive, but uneven p orbitals, which aren't counted, often outweigh it.", "Where the asymmetry is near 1, Vzz's sign and axis say little.", "The remaining notes are on the crystal's structure and ground state.", "The magnetic order is undecided, since the lowest states are too close to rank with confidence.", "The gap depends on the order: in r²SCAN+U and on the same k-points, another state, with opposed spins and no net moment, has a gap that is 0.06 eV wider.", "The electrons with a U may settle in several states, and this is the lowest that a search found in this cell."]}, "run_times": {"this_property": ["r²SCAN+U single point with electric field gradients (12 atoms, 256 k-points, spin-polarised): 27 s on 16 vCPUs (AMD EPYC).", "r²SCAN+U single point (12 atoms, 256 k-points, spin-polarised): 62 s on 16 vCPUs (AMD EPYC).", "Together these used 24 vCPU-minutes."]}}